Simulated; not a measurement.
{"formula": "La2MgNi9", "space_group": "R3m", "property": "orbital make-up of the electronic states", "method": {"name": "r²SCAN, with Löwdin's projections of the states", "program": "our DFT code", "known_error": "In our tests on 61 crystals, our DFT code and VASP agreed within 0.05 eV on a centre and 1 point on a share nine times in ten, but another choice of orbitals often changes a share by 10 to 60% of itself, and typically moves a centre by 0.1 eV, or by 0.3 for an early metal's d and 0.7 for a metal's p."}, "notes": ["Our DFT code projects the states on free atoms' orbitals, made orthogonal by Löwdin's method, and our own script averages over energy, so counts and shares are approximate.", "A shell's centre is the mean energy of the middle 80% of its filled states, over all its element's atoms, and its marks are the means around their 10% and 90% points. Its count includes its share of the bonds, so a formally empty shell has one too.", "Energies are from the Fermi level, and states are counted down to −12 eV, or −17 for La 5d. A shell may have gaps between its marks, so its centre is a mean and needn't be a level. Weight in a distant band can pull a mark far out, and the centre too.", "Densities of states are of both spins, and are converged to about 5%, except beside narrow peaks and in dips. Those at the Fermi level are averaged over about 0.1 eV, so beside a steep edge they take in its tail.", "The rest of the states lies in shells that aren't named, such as most elements' outer s, or in no orbital, as between the atoms. Most metals' empty p shells aren't projected on, so their neighbours' counts and shares take in part of that weight.", "The d shell of La is wide enough to take in part of the neighbours' states, so its weight in the filled states and at the Fermi level can be too high.", "The f shell of La is empty in the free atom, so its count is mixed in from other states, and its weight in the filled states and at the Fermi level depends much on the projection."], "caution": "The crystal's structure or ground state is in some doubt; see the notes after the results.", "structure": {"cell": {"a": 4.972, "c": 24.035}, "sites": [["La", "3a", 0, 0, 0], ["La", "3a", 0, 0, 0.1464], ["Mg", "3a", 0, 0, 0.2805], ["Ni", "3a", 0, 0, 0.4742], ["Ni", "3a", 0, 0, 0.6404], ["Ni", "3a", 0, 0, 0.8084], ["Ni", "9b", 0.1659, 0.8341, 0.3928], ["Ni", "9b", 0.1661, 0.8339, 0.558]], "relaxed_in": "r²SCAN", "starting_structure": "a calculated one from the Materials Project"}, "values": {"filled_shells": {"La 5d": {"electrons_per_atom": 2.8, "centre_eV": -2.87, "lower_mark_eV": -4.9, "upper_mark_eV": -0.9}, "La 4f": {"electrons_per_atom": 0.3, "centre_eV": -1.83, "lower_mark_eV": -3.3, "upper_mark_eV": -0.5}, "Ni 3d": {"electrons_per_atom": 8.9, "centre_eV": -1.84, "lower_mark_eV": -3.3, "upper_mark_eV": -0.6}}, "states_at_the_fermi_level_per_eV_per_atom": 0.72, "mean_states_per_eV_per_atom_in_ranges_from_the_fermi_level": {"−1.5 to 0 eV": 1.98, "−0.3 to 0 eV": 0.7, "0 to 0.3 eV": 0.76, "0 to 1.5 eV": 0.57}, "shares_at_the_fermi_level_percent": {"Ni 3d": 72, "La 5d": 10, "La 4f": 1, "the rest": 16}, "states_at_the_fermi_level_per_eV_per_atom_of_its_element": {"La 5d": 0.43, "La 4f": 0.06, "Ni 3d": 0.69}}, "ground_state": {"method": "r²SCAN", "program": "our DFT code", "energy_above_hull_meV_per_atom": 4, "magnetic_order": "ferromagnetic", "kind_of_order_is_decided_in_this_method": false}, "notes_on_the_results": {"notes": ["Within 1.5 eV of the Fermi level the density of states, per eV and atom and averaged over about 0.1 eV, is highest (3.11) at −1.00 eV. Within 1.5 eV of the Fermi level it is lowest (0.36) at +0.60 eV.", "The remaining notes are on the crystal's structure and ground state.", "The magnetic order is undecided, since the lowest states are too close to rank with confidence. DFT often gives a metal weak moments that the real one lacks, so this one's may not be real."]}, "run_times": {"this_property": ["Our DFT code, r²SCAN single point with density of states (12 atoms, 9×9×9 k-mesh, 16×16×16 k-mesh for the density of states, spin-polarised): 3.8 min on 16 vCPUs (AMD EPYC)."]}}